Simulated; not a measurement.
{"formula": "Li2Hg2TeO6", "space_group": "C2/m", "property": "Bader charges", "method": {"name": "r²SCAN, with Bader's analysis of the density", "program": "our DFT code", "known_error": "In our tests on over 100 crystals, our DFT code's and VASP's mean charges of an element differed by 0.01 e in the median, and by about 0.3 e at most, in perchlorates, where our DFT code's match a calculation with all the electrons."}, "notes": ["Sites are numbered by element in the order of the structure's list, and are given only where an element's atoms differ by 0.05 e or more.", "A Bader charge is not an oxidation state: in a salt it's usually smaller, and in an alloy it also counts how the atoms share the space.", "Our own script averages the atoms' charges, and gives any maximum of the density on a bond between two like atoms of a non-metal or metalloid to those atoms.", "The values leave out spin–orbit coupling.", "The remaining notes are on the crystal's structure and ground state.", "The gap in r²SCAN is typically 20 to 30% too narrow, by our tests."], "values": {"mean_charges_e": {"Li": 0.91, "Hg": 0.99, "Te": 3.33, "O": -1.19}, "charges_of_unlike_sites_e": {"O1": -1.26, "O2": -1.15}, "mean_basin_volumes_Å3": {"Li": 3.2, "Hg": 20.8, "Te": 8.7, "O": 14.6}}, "structure": {"cell": {"a": 5.463, "b": 9.211, "c": 5.817, "beta": 94.27}, "sites": [["Li", "4g", 0, 0.3456, 0], ["Hg", "4h", 0, 0.1661, 0.5], ["Te", "2a", 0, 0, 0], ["O", "4i", 0.2796, 0, 0.8325], ["O", "8j", 0.154, 0.1576, 0.1937]], "relaxed_in": "r²SCAN", "starting_structure": "a calculated one from the Alexandria database"}, "ground_state": {"method": "r²SCAN", "program": "our DFT code", "energy_above_hull_meV_per_atom": 37, "magnetic_order": "none"}, "run_times": {"this_property": ["Our DFT code, r²SCAN single point with Bader charges (11 atoms, 288 k-points): 28 s on 4 vCPUs (Intel Xeon)."]}}